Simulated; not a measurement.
{"film": "amorphous In–Ga–Zn oxide (In:Ga:Zn = 2:1:1)", "defect": "one added H", "method": "Plane-wave PAW DFT in VASP 6.6.1, with the potentials In_d, Ga_d_GW, Zn, O and H, at 450 eV, in a periodic amorphous cell of about 72 metal atoms, made self-consistent at the one k-point (¼, ¼, ¼). Each run begins with a rough one in PBEsol, which in a charged cell gives a BRMIX warning, as it starts from neutral atoms. Every run is a single point at a structure that r²SCAN relaxed in our DFT code, in a cell that a learned potential had quenched. A defect's structure is a minimum from a search about one site. It needn't be the lowest there, nor its charge the stable one. The cell has one defect for about 100 O, and a uniform background cancels any charge. Its O are matched to the perfect film's by the least movement, which also names any vacant site, and a distance from the defect is from the nearest of that site and its H. The O K edge is the absorption of X-rays by one O's 1s electron, in the dipole approximation, as the mean of three polarisations. The cell is made self-consistent, without spin, with a whole 1s electron or half of one taken from that O and from the cell, in the meta-GGA r²SCAN or LAK. With that density held, the empty levels are found at four special k-points. A line's energy is its level, plus the cost in total energy of the whole hole in the same functional, plus one constant for each method, which puts crystalline ZnO's highest peak at 537.6 eV, the median of seven published spectra, which span 1.1 eV. Lines are Gaussians, 1 eV wide at half height, and there are no vibrations or excitations of a second electron. Everything is for 528 to 548 eV. The edge is where the cross-section first reaches 0.25 Mb, the mean energy is weighted by it, and a peak is a maximum that stands out by 3% of the highest. An initial-state shift is the depth of r²SCAN's 1s level with no hole, less the mean in the perfect cell. For that, the levels of the half of the atoms that lie furthest from the defect are aligned with the perfect cell's. The O is the hydroxyl's, or at a vacancy the one within 4 Å whose level the vacancy changes most, up or down. It's compared with the O at the same site of the perfect film. A film's spectrum would be the mean over all its O. The initial-state shifts aren't corrected for the charged defect's periodic images or background. In, Ga and Zn count as bonded to O within 2.65, 2.35 and 2.5 Å, and to H within 2.45, 2.2 and 2.25, and H to O within 1.3.", "film's_making": "The film is modelled by 8 cubic, periodic and stoichiometric cells of 171 atoms, with no surface and no hydrogen of their own. A learned potential cooled each from a melt, at 10 K/ps from 1,900 to 700 K, at no pressure. r²SCAN relaxed the cells to zero pressure, though a cube keeps a shear stress of about 1 GPa, and aged them: it put a vacancy (neutral, and +2) or a proton at each O, or a hydride beside each metal atom, relaxed, undid that and relaxed again, and kept any form that was over 0.04 eV lower with no O–O or metal–metal bond. A wider search can still find lower ones. A sputtered or ALD film isn't made so, and its structure may differ.", "known_errors": "At three sites in r²SCAN with a whole hole, a 3×3×3 mesh in place of the four k-points changed the cross-section by 1% on average, and moved the edge and peaks by at most 0.1 eV, though a faint peak can come or go. No larger cell was tried, and no second code has repeated a spectrum.", "lab_check": "Six measured peaks of crystalline β-Ga₂O₃, In₂O₃ and Mg(OH)₂ were compared with our nearest ones. On the scale that we had fixed beforehand, from the highest peaks of ZnO and MgO, r²SCAN's with a whole hole were 1.0 eV off on average, or 30% of the peaks' spacing, which misses our bar of 15%. That matched different peaks of MgO, so after seeing the spectra we set the scale here on ZnO alone. On it the miss is 0.5 eV (15%) with a whole hole in either functional, which is no fresh test. Half a hole does as well on the oxides, but gives no separate first peak in the hydroxide. The heights weren't checked, and we found no measured spectrum of a film like these or of a defect.", "series": "O K edges: added H atoms in amorphous In–Ga–Zn oxide (In:Ga:Zn = 2:1:1)", "cell": {"name": "cell 3, site 140", "atoms_with_no_defect": "In36 Ga18 Zn18 O99", "side_Å": 13.0, "film's_density_g/cm³": 6.1}, "charge": "+1", "hydrogen_is": "a hydroxyl", "atoms_within_4_Å_of_the_defect_or_described_below,_by_their_numbers_in_this_cell,_xyz_in_Å": "H 171: 0.00 0.00 0.00; O 79: -0.22 0.56 0.81; O 107: 0.56 -0.88 -1.21; Zn 55: -1.76 1.35 -0.24; Ga 45: 2.11 -1.03 -0.12; Zn 60: 1.27 1.84 0.91; In 17: -0.22 -1.02 2.39; O 116: 1.19 -2.07 1.08; O 161: -2.80 -0.26 -0.15; O 129: -1.04 1.55 -2.11; In 14: -0.35 -2.74 -0.64; Zn 54: -0.09 -0.16 -2.84; O 156: 2.79 0.52 0.61; O 125: -1.43 -2.43 1.16; O 140: 1.43 2.73 -0.82; Ga 38: 0.64 2.48 -2.44; O 113: -2.24 -0.53 2.93; O 157: 1.00 0.18 3.63; Ga 49: -3.19 -1.69 1.14; O 150: -1.90 -2.49 -2.15; O 98: -2.68 2.55 0.96; O 132: 1.41 1.09 -3.45; O 162: 3.21 -2.12 -1.01", "O": "atom 79", "is": "a hydroxyl's O", "neighbours_(and_how_many_O_each_metal_has)": "Zn at 1.97 Å (4 O), Zn at 2.02 Å (4 O), In at 2.24 Å (6 O); H at 1.006 Å", "from_the_defect_Å": 1.01, "in_the_perfect_film": "Zn at 1.88 Å (4 O), Zn at 1.89 Å (4 O), In at 2.09 Å (6 O)", "moved_from_there_Å": 0.15, "initial-state_shift_in_r²SCAN_eV": 0.88, "of_which_the_change_from_the_perfect_film_eV": 1.68, "absorption_in_the_perfect_film": {"cross-section_in_Mb_at_every_0.5_eV_from_528_eV": {"r²SCAN, whole hole": "0.00 0.00 0.00 0.00 0.01 0.04 0.09 0.16 0.30 0.43 0.56 0.69 0.81 0.85 0.77 0.72 0.73 0.80 0.90 1.01 0.93 0.79 0.78 0.76 0.60 0.48 0.44 0.40 0.41 0.39 0.33 0.26 0.24 0.25 0.26 0.25 0.24 0.26 0.28 0.31 0.32", "r²SCAN, half a hole": "0.00 0.00 0.00 0.02 0.04 0.08 0.13 0.21 0.29 0.38 0.51 0.64 0.77 0.82 0.77 0.74 0.78 0.83 0.99 1.10 1.06 1.07 1.14 1.01 0.80 0.69 0.60 0.59 0.58 0.50 0.38 0.32 0.32 0.33 0.31 0.29 0.29 0.30 0.32 0.34 0.34", "LAK, whole hole": "0.00 0.00 0.00 0.00 0.01 0.05 0.10 0.18 0.31 0.43 0.55 0.68 0.79 0.82 0.76 0.72 0.73 0.79 0.88 0.96 0.88 0.76 0.76 0.75 0.59 0.47 0.41 0.38 0.39 0.37 0.32 0.26 0.23 0.25 0.26 0.25 0.24 0.25 0.28 0.31 0.32"}, "peaks_in_eV_(and_Mb)": {"r²SCAN, whole hole": "534.4 (0.86), 537.5 (1.01)", "r²SCAN, half a hole": "534.5 (0.82), 537.5 (1.10), 539.0 (1.14)", "LAK, whole hole": "534.4 (0.82), 537.5 (0.97)"}, "edge_eV": {"r²SCAN, whole hole": 531.85, "r²SCAN, half a hole": 531.72, "LAK, whole hole": 531.77}, "mean_energy_eV": {"r²SCAN, whole hole": 538.31, "r²SCAN, half a hole": 538.62, "LAK, whole hole": 538.27}}, "absorption_with_the_defect": {"cross-section_in_Mb_at_every_0.5_eV_from_528_eV": {"r²SCAN, whole hole": "0.00 0.00 0.00 0.00 0.00 0.00 0.00 0.00 0.01 0.02 0.06 0.13 0.26 0.42 0.58 0.74 0.90 0.99 1.02 1.08 1.12 1.29 1.54 1.61 1.33 0.97 0.79 0.71 0.58 0.45 0.38 0.33 0.31 0.31 0.27 0.21 0.19 0.22 0.24 0.24 0.23", "r²SCAN, half a hole": "0.00 0.00 0.00 0.00 0.00 0.00 0.00 0.01 0.02 0.05 0.09 0.15 0.24 0.33 0.47 0.59 0.72 0.79 0.78 0.78 0.86 1.01 1.25 1.49 1.56 1.55 1.46 1.28 1.07 0.87 0.70 0.58 0.52 0.45 0.33 0.27 0.28 0.30 0.30 0.28 0.28", "LAK, whole hole": "0.00 0.00 0.00 0.00 0.00 0.00 0.00 0.00 0.00 0.02 0.06 0.12 0.24 0.40 0.54 0.70 0.87 0.98 1.03 1.07 1.10 1.26 1.52 1.59 1.33 0.97 0.79 0.71 0.60 0.46 0.37 0.32 0.29 0.30 0.27 0.21 0.18 0.21 0.24 0.24 0.23"}, "peaks_in_eV_(and_Mb)": {"r²SCAN, whole hole": "539.3 (1.62)", "r²SCAN, half a hole": "540.2 (1.56)", "LAK, whole hole": "539.3 (1.61)"}, "edge_eV": {"r²SCAN, whole hole": 533.98, "r²SCAN, half a hole": 534.08, "LAK, whole hole": 534.03}, "mean_energy_eV": {"r²SCAN, whole hole": 539.4, "r²SCAN, half a hole": 540.15, "LAK, whole hole": 539.42}}, "change_from_the_perfect_film_eV": {"edge": {"r²SCAN, whole hole": 2.13, "r²SCAN, half a hole": 2.36, "LAK, whole hole": 2.26}, "mean energy": {"r²SCAN, whole hole": 1.09, "r²SCAN, half a hole": 1.54, "LAK, whole hole": 1.15}}, "run_times": ["r²SCAN ground state, with core levels and field gradients, in VASP, 2 runs (171 to 172 atoms): 564 to 623 s each on 16 vCPUs (Intel Xeon).", "r²SCAN single point with a core hole, and its absorption at that density, in VASP, 2 runs (171 to 172 atoms): 1,900 to 1,974 s each on 16 vCPUs (AMD EPYC, Intel Xeon).", "r²SCAN single point with half a core hole, and its absorption at that density, in VASP, 2 runs (171 to 172 atoms): 2,128 to 3,678 s each on 16 vCPUs (Intel Xeon).", "LAK single point with a core hole, and its absorption at that density, in VASP, 2 runs (171 to 172 atoms): 2,170 to 2,641 s each on 16 vCPUs (AMD EPYC, Intel Xeon).", "LAK ground state, with core levels and field gradients, in VASP, 2 runs (171 to 172 atoms): 622 to 775 s each on 16 vCPUs (AMD EPYC)."]}